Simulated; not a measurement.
{"formula": "VFe2Pd5", "space_group": "Pbam", "property": "electric field gradients and quadrupole couplings", "method": {"name": "r²SCAN", "program": "our DFT code", "known_error": "In our tests on 74 crystals, none a known magnet or with a U, 83 quadrupole couplings lay typically 10% from the measured ones, but small ones can be far off, and in four salts with nearly degenerate d orbitals Fe's Mössbauer splittings were mostly 1.6 to 3 times too large."}, "notes": ["The gradients are for atoms at rest. Vzz is the tensor's principal value of largest size. A coupling is the size of eQVzz/h, for the isotope's tabulated quadrupole moment Q (Stone, IAEA, INDC(NDS)-0833, 2021). A site's number counts its element's sites in the structure's order.", "The gradients are those of the magnetic state, whose order, uneven filling of the orbitals or slight distortion can give a site a gradient or an asymmetry that the structure's symmetry forbids. Where it makes a site's atoms differ, the largest is given. An NQR line leaves out the hyperfine field of that order, which would split it.", "The remaining notes are on the crystal's structure and ground state.", "r²SCAN puts the magnetic metals Cr, Fe and Co too low in energy beside many of their compounds, so one that has been made can seem unstable, most of all where that element is among its competing phases.", "r²SCAN can give a metal moments that are too large, or that the real one lacks, and can choose the wrong order."], "caution": "Some of these results are doubtful; see the notes after them.", "structure": {"cell": {"a": 5.435, "b": 10.874, "c": 3.851}, "sites": [["V", "2a", 0, 0, 0], ["Fe", "4h", 0.2438, 0.3739, 0.5], ["Pd", "2c", 0, 0.5, 0], ["Pd", "4g", 0.0121, 0.7548, 0], ["Pd", "4h", 0.2397, 0.1196, 0.5]], "relaxed_in": "r²SCAN", "starting_structure": "a calculated one from the Alexandria database"}, "values": {"sites": {"V": {"Vzz_1e21_V_per_m2": 0.86, "asymmetry": 0.01, "Vzz_axis": "at 68° to its shortest bond (to Pd)", "isotope": "51V", "quadrupole_coupling_size_MHz": 1.09, "highest_NQR_line_MHz": 0.233}, "Fe": {"Vzz_1e21_V_per_m2": 1.53, "asymmetry": 0.45}, "Pd1": {"Vzz_1e21_V_per_m2": 5.93, "asymmetry": 0.09, "isotope": "105Pd", "quadrupole_coupling_size_MHz": 94.7, "highest_NQR_line_MHz": 28.4}, "Pd2": {"Vzz_1e21_V_per_m2": 3.16, "asymmetry": 0.78, "isotope": "105Pd", "quadrupole_coupling_size_MHz": 50.5, "highest_NQR_line_MHz": 13.9}, "Pd3": {"Vzz_1e21_V_per_m2": 3.21, "asymmetry": 0.59, "isotope": "105Pd", "quadrupole_coupling_size_MHz": 51.2, "highest_NQR_line_MHz": 14.5}}}, "ground_state": {"method": "r²SCAN", "program": "our DFT code", "energy_above_hull_meV_per_atom": 21, "magnetic_order": "ferrimagnetic"}, "notes_on_the_results": {"notes": ["Among the atoms of V, Vzz lies along 2 different directions.", "By Löwdin's projections, V's d orbitals hold 3.78 electrons, and dxy + dx²−y² − (dxz + dyz)/2 − dz² is −0.01, with z along the axis of Vzz. These counts move charge from anions to cations, so they compare only between sites with like neighbours, and to about 0.03 electron. A positive imbalance makes Vzz more positive, but uneven p orbitals, which aren't counted, often outweigh it.", "The gradient at Pd1, Pd2 and Pd3 is what is left of large parts that cancel. In our repeats of gradients over 0.3 × 10²¹ V/m² that passed our other checks, our DFT code's and VASP's sizes differed by over a quarter at 3 of 36 sites of Pd and 12 of 55 of Pt.", "At Fe, Pd1, Pd2 and Pd3, a coarser mesh of k-points may change the gradient by up to a quarter, or by 0.04 × 10²¹ V/m² where it is small."]}, "run_times": {"this_property": ["Our DFT code, r²SCAN single point with electric field gradients, 2 runs (16 atoms, spin-polarised): 70 s (420 k-points) and 3.0 min (840 k-points) on 16 vCPUs (Intel Xeon).", "Our DFT code, r²SCAN single point (16 atoms, 420 k-points, spin-polarised): 1.7 min on 16 vCPUs (Intel Xeon).", "Together these used 93 vCPU-minutes."]}}